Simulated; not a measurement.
{"formula": "TaPt3", "space_group": "P2_1/m", "property": "an error bar on a formation energy", "method": {"name": "BEEF-vdW's ensemble, starting from the crystal as relaxed in r²SCAN", "program": "VASP 6.6.1", "settings": {"compare": "elements"}, "run_in": "BEEF-vdW", "as_run": ["Energies in BEEF-vdW, by VASP. Each spread is one standard deviation over its ensemble of functionals, with the structures and densities held.", "The crystal was relaxed again in BEEF-vdW, without spin, as its ground state had no moments, and its volume grew by 3.3%."], "by_quantity": ["formation energy: BEEF-vdW, with its ensemble's spread"], "in_general": "The crystal, its elements and competing phases are relaxed in BEEF-vdW, which has an ensemble of variants (Wellendorff et al., 2012). All variants are GGAs with the same dispersion, so their spread misses shared errors. Of our 124 nonmagnetic compounds, 65% had a measured enthalpy within one spread. BEEF-vdW's formation enthalpies averaged 0.18 eV per atom too shallow for insulators, 0.12 for carbides, nitrides and borides, and about right for intermetallics. VASP gives the energies, their parts, forces and stresses, and ASE makes the ensemble's members from the parts. Our own scripts step the structures to their minima, take differences between phases, and work out the members' spread and shares."}, "notes": ["Energies in BEEF-vdW, by VASP. Each spread is one standard deviation over its ensemble of functionals, with the structures and densities held.", "It wasn't set against any competing phase."], "structure": {"cell": {"a": 4.893, "b": 5.564, "c": 9.324, "beta": 100.59}, "sites": [["Ta", "2e", 0.1213, 0.25, 0.3777], ["Ta", "2e", 0.2873, 0.25, 0.8727], ["Pt", "2e", 0.7077, 0.25, 0.1283], ["Pt", "2e", 0.8925, 0.25, 0.6243], ["Pt", "4f", 0.2088, 0.0014, 0.1227], ["Pt", "4f", 0.38, -0.0013, 0.6258]], "relaxed_in": "r²SCAN", "starting_structure": "a measured one from the Crystallography Open Database"}, "values": {"formation_energy_in_BEEF-vdW_in_eV_per_atom": -0.684, "spread_of_the_formation_energy_over_BEEF-vdW's_ensemble_in_eV_per_atom": 0.107}, "notes_on_the_results": {"notes": ["The crystal was relaxed again in BEEF-vdW, without spin, as its ground state had no moments, and its volume grew by 3.3%.", "Formation energy: −0.684 eV per atom, with a spread of 0.107, from bcc Ta (space group Im-3m) and fcc Pt (space group Fm-3m, ferromagnetic in BEEF-vdW, unlike the real metal)."], "on_the_method": {"uncertainty_of_the_calculation": {"formation energy": "0.11 eV per atom"}}}, "run_times": {"this_calculation": ["VASP, BEEF-vdW single point, 2 runs (16 atoms): 1.7 min (24 k-points, light settings) and 6.8 min (192 k-points) on 32 vCPUs.", "The learned potential PET-OMat, finite-difference Hessian to precondition DFT's relaxation (16 atoms): 11 s on 4 vCPUs (Intel Xeon).", "VASP, BEEF-vdW relaxation (16 atoms, 90 k-points, 4 steps): 12 min on 32 vCPUs (AMD EPYC).", "VASP, BEEF-vdW single point with its error ensemble (16 atoms, 192 k-points): 5.3 min on 32 vCPUs (AMD EPYC).", "VASP, BEEF-vdW single point with its error ensemble, 2 runs (1 atom, 19×19×19 k-mesh): 25 s and 28 s (spin-polarised) on 16 vCPUs.", "Together these used 14 vCPU-hours."]}}